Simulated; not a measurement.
{"formula": "Ir2Cd3H12", "space_group": "P1", "property": "relaxed structure and formation energy", "method": {"name": "r²SCAN", "program": "dft", "known_error": "On compounds other than oxides and halides in our tests, it missed measured formation enthalpies by 0.06 eV per atom and volumes by 1.6% on average. Its competing phases and elements may have used any of our builds. Put on one zero, their energies agreed within 0.13 meV per atom in nine of ten, but about one magnetic run in fifty ended in another state."}, "notes": ["A learned potential took the relaxation's first steps, and DFT finished it. No distortion of lower symmetry was looked for, except any that an order of spins or orbitals brings, so the crystal may be unstable against one.", "The values with spin–orbit coupling rest on a further run, with no atom moved. All the others leave it out.", "The hull is built from a list of measured and predicted phases of these elements, in the same method. Most of those were relaxed by a learned potential and then loosely by DFT, which in a few left the potential's cell as it was.", "In our tests the cohesive energies of 22 transition metals missed by 0.4 eV per atom on average, and a compound carries its elements' errors in proportion.", "The formation energy leaves out zero-point energy, which matters with so much hydrogen.", "A label such as Ir1 counts that element's sites, in the structure's order.", "The formation energy is relative to fcc Ir, hcp Cd and H₂ molecules.", "Our list of phases has no other structure of this formula, so none was compared.", "The gap in r²SCAN is typically 20 to 30% too narrow, by our tests."], "structure": {"cell": {"a": 4.71, "b": 4.955, "c": 8.784, "alpha": 75.89, "beta": 88.63, "gamma": 60.55}, "sites": [["Ir", "1a", 0, 0, 0], ["Ir", "1a", 0.4747, 0.1172, 0.4865], ["Cd", "1a", 0.1528, 0.7753, 0.473], ["Cd", "1a", 0.3509, 0.3168, 0.1384], ["Cd", "1a", 0.5223, -0.0289, 0.8229], ["H", "1a", 0.0359, 0.2727, 0.8598], ["H", "1a", -0.013, 0.1935, 0.1326], ["H", "1a", 0.1352, 0.227, 0.3766], ["H", "1a", 0.1967, 0.3259, 0.594], ["H", "1a", 0.3937, 0.7603, 0.0652], ["H", "1a", 0.5137, 0.4083, 0.3671], ["H", "1a", 0.5273, 0.7763, 0.6124], ["H", "1a", 0.6145, 0.2887, 0.9332], ["H", "1a", 0.693, 0.8774, 0.3754], ["H", "1a", 0.7706, 0.0929, 0.5956], ["H", "1a", 0.8911, 0.787, 0.1381], ["H", "1a", 1.0322, 0.7889, 0.8725]], "relaxed_in": "r²SCAN", "before_relaxation": {"source": "a guess, made by putting other elements into another crystal's structure, and relaxing or resizing it with learned potentials", "space_group": "P1", "cell": {"a": 4.703, "b": 4.958, "c": 8.69, "alpha": 78.22, "beta": 88.61, "gamma": 63.1}, "sites": [["Ir", "1a", 0, 0, 0], ["Ir", "1a", 0.434, 0.1926, 0.4849], ["Cd", "1a", 0.102, 0.8378, 0.4796], ["Cd", "1a", 0.2627, 0.3651, 0.1435], ["Cd", "1a", 0.4906, 0.0392, 0.8202], ["H", "1a", 0.015, 0.2868, 0.8711], ["H", "1a", 0.041, 0.1035, 0.1642], ["H", "1a", 0.0929, 0.2858, 0.3892], ["H", "1a", 0.1792, 0.3922, 0.6039], ["H", "1a", 0.3807, 0.7505, 0.0374], ["H", "1a", 0.4758, 0.4735, 0.3678], ["H", "1a", 0.4871, 0.8584, 0.6022], ["H", "1a", 0.6323, 0.2894, 0.975], ["H", "1a", 0.6395, 0.9735, 0.3627], ["H", "1a", 0.7278, 0.1905, 0.583], ["H", "1a", 0.8608, 0.797, 0.1232], ["H", "1a", 0.992, 0.8333, 0.855]]}}, "values": {"formation_energy_eV_per_atom": -0.099, "energy_above_hull_meV_per_atom": 0, "cohesive_energy_eV_per_atom": 2.77, "band_gap_eV": 2.93, "gap_is_direct": false, "least_direct_gap_eV": 3.48, "density_g_per_cm3": 7.08, "volume_Å3_per_atom": 10.12, "magnetic_order": "none", "formation_energy_with_spin_orbit_eV_per_atom": -0.096, "band_gap_with_spin_orbit_eV": 2.92, "least_direct_gap_with_spin_orbit_eV": 3.43, "dimensions_of_bonding": 3, "is_polar": true, "nearest_neighbours_Å": {"Ir–H": 1.65, "Cd–H": 2.09}, "neighbours": {"Ir1": "6 H (2 at 1.65, 1 at 1.66 and 3 at 1.67 Å) and 4 Cd at 2.84 to 3.05 Å [IrH₆ octahedron, angles 76 to 98°]", "Ir2": "6 H (3 at 1.65, 2 at 1.66 and 1 at 1.68 Å) and 5 Cd at 2.80 to 2.95 Å [IrH₆ octahedron, angles 80 to 100°]", "Cd1": "6 H at 2.12 to 2.20 Å and 3 Ir (2 at 2.80 and 1 at 2.81 Å)", "Cd2": "11 H at 2.09 to 2.89 Å and 3 Ir (1 at 2.87, 1 at 2.95 and 1 at 3.05 Å)", "Cd3": "7 H at 2.10 to 2.39 Å and 3 Ir (1 at 2.84 and 2 at 2.85 Å)", "H1, H2 and H12": "1 Ir at 1.66 to 1.67 Å and 1 Cd at 2.09 to 2.12 Å", "H3, H4, H5, H6, H7, H8 and H10": "1 Ir at 1.65 to 1.68 Å and 2 Cd at 2.13 to 2.39 Å", "H9 and H11": "1 Ir at 1.65 Å and 2 Cd (1 at 2.12 to 2.27 and 1 at 2.48 to 2.61 Å)"}, "shortest_distances_of_other_pairs_Å": {"Cd–Cd": 3.48}, "lowest_mixture_of_other_formulas": [{"formula": "H2", "share_of_atoms": 0.706}, {"formula": "Ir8Cd41", "space_group": "R-3", "share_of_atoms": 0.211, "formation_energy_eV_per_atom": -0.106, "structure_is_from": "the Materials Project"}, {"formula": "Ir", "share_of_atoms": 0.083}], "energy_above_that_mixture_meV_per_atom": -76}, "notes_on_the_results": {"notes": ["Through its 6 H, each Ir shares faces with 2 Cd, and edges with 3 Cd. Through its 6 H, Cd1 shares edges with 3 Ir, and corners with 6 Cd (Cd–H–Cd 120 to 134°). Through its 11 H, Cd2 shares faces with 3 Ir, edges with 1 Ir and 1 Cd, and corners with 11 Cd. Through its 7 H, Cd3 shares a face with 1 Ir, edges with 2 Ir and 1 Cd, and corners with 5 Cd.", "No moments survive from a start with parallel spins.", "The band gap is indirect, from Γ to the zone-boundary point k = (0, 0.5, 0). The least direct gap lies at the zone-boundary point k = (0, 0.5, 0). Here k is in the reciprocal axes of the conventional cell."]}, "run_times": {"relaxation_and_ground_state": ["The learned potential PET-MAD, first guess at the structure, which DFT may not use (17 atoms): 22 s on 4 vCPUs (AMD EPYC).", "r²SCAN single point, 2 runs (17 atoms): 6 s (60 k-points, spin-polarised) and 20 s (256 k-points) on 16 vCPUs.", "r²SCAN single point (17 atoms, 40 k-points): 16 s on 4 vCPUs (Intel Xeon).", "r²SCAN relaxation (17 atoms, 60 k-points, 9 steps): 9 s on 16 vCPUs (AMD EPYC).", "r²SCAN single point with band energies (17 atoms, 60 k-points, bands at 226 k-points): 20 s on 16 vCPUs (Intel Xeon).", "r²SCAN single point with band energies, 2 runs (17 atoms, 60 k-points, bands at 30 k-points): 11 to 28 s each on 4 vCPUs.", "r²SCAN+SOC single point with band energies (17 atoms, 40 k-points, bands at 13 k-points): 24 s on 16 vCPUs (Intel Xeon).", "Together these used 26 vCPU-minutes."]}}